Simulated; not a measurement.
{"formula": "Fe2Rh4ZnGa", "space_group": "P4/mmm", "property": "magnetocrystalline anisotropy and orbital moments", "method": {"name": "r²SCAN with spin–orbit coupling, in the projected form, by second variation, summed by tetrahedra", "program": "dft", "known_error": "On 20 ferromagnetic metals in our tests, given their measured structures and orders, it had the measured easy direction for 16 and the anisotropy constant within a factor of two for 10, but another order can reverse its sign. r²SCAN has no unique form for spins that can tilt. On 60 random magnets with small cells, in the DFT code but with smearing, older PAW data and coarser k-meshes, the spin–orbit part in its multicollinear form, which we trust less, differed from the projected form's by a median of 21%, and had the other sign for 6. In the projected form, second variation came within 10% of self-consistent runs for 56 of the 58 of those that had both."}, "notes": ["The anisotropy is for 0 K, and includes the dipolar energy. We haven't tested the orbital moments against measurements.", "An element's sites are numbered as they come in the structure.", "The remaining notes are on the crystal's structure and ground state.", "r²SCAN can give a metal moments that are too large, or that the real one lacks, and can choose the wrong order."], "caution": "Some of these results are doubtful; see the notes after them.", "structure": {"cell": {"a": 4.222, "c": 5.973}, "sites": [["Fe", "1a", 0, 0, 0], ["Fe", "1d", 0.5, 0.5, 0.5], ["Rh", "4i", 0, 0.5, 0.2485], ["Zn", "1b", 0, 0, 0.5], ["Ga", "1c", 0.5, 0.5, 0]], "relaxed_in": "r²SCAN", "starting_structure": "a calculated one from the Open Quantum Materials Database"}, "values": {"anisotropy_constant_MJ_per_m3": -0.013, "anisotropy_energy_meV_per_magnetic_atom": -0.0042, "easy_plane_at_right_angles_to": "c", "direction_is_clear_of_the_k_point_error": false, "spin_magnetisation_T": 1.0, "orbital_moments_μB": {"spins along c": {"Fe1": 0.062, "Fe2": 0.058, "Rh": 0.032}, "spins along a": {"Fe1": 0.059, "Fe2": 0.061, "Rh": 0.032}}}, "ground_state": {"method": "r²SCAN", "program": "dft", "energy_above_hull_meV_per_atom": 0, "magnetic_order": "ferromagnetic"}, "notes_on_the_results": {"notes": ["Spin–orbit coupling is added to the collinear state by second variation. In r²SCAN the spin moments within atomic spheres are Fe1 3.42, Fe2 3.43, Rh 0.65 μB. The magnetic atoms are taken to be those of Fe1 and Fe2.", "The spins come out lying in the plane at right angles to c. Along c they cost 0.0042 meV per magnetic atom more, so K = −0.0127 MJ/m³, to within about 0.0269 from the k-points and how they are summed. K is too near its error, so which direction is easier isn't settled.", "In meV per magnetic atom, the energy along a less that along c is made of +0.0005 from spin–orbit coupling in second variation with smearing, −0.0048 from removing the smearing and +0.0000 from the dipolar fields between the atoms (without a sample's shape). Half the change in each element's spin–orbit energy is Fe −0.0019, Rh +0.0038, Zn −0.0017, Ga +0.0016. That splits what two elements cause together equally between them, and would add up to the first part if second order were exact. Here the shares add up to +0.0017, which is far from it, so they are at best a rough guide to which element causes the anisotropy.", "Orbital moments are means over a site's atoms, projected on orthogonalised (Löwdin) atomic orbitals, in second variation, and positive where parallel to the atom's spin.", "The anisotropy field 2|K|/M would be 0.0320 T, but no field, magnetic hardness or energy product is given as a value, since K's sign isn't settled.", "The elements' parts nearly cancel, so second variation may be far off a self-consistent result.", "The dipolar part is summed over the spin density of the run without spin–orbit coupling. It leaves out each atom's field on itself, taking an atom to be all the points that lie nearest to it.", "In its projected form, r²SCAN sees the spin density only along the direction that is being tested, so a tilt of the spins away from that direction has no exchange field.", "By the DFT code's own check, second variation's spin–orbit part may be off even in sign, through terms of higher order in the coupling or too coarse a k-mesh.", "The finest k-mesh has 4,536 points. The directions' energies are summed on it by tetrahedra, which have no smearing but converge more slowly with the k-mesh. The density, the spin and orbital moments and the elements' shares have a Gaussian smearing of 0.1 eV. The PAW data and the cutoff, of 561 eV, are the defaults of the DFT code."]}, "run_times": {"this_property": ["r²SCAN single point (8 atoms, 567 k-points, spin-polarised): 26 s on 4 vCPUs (Intel Xeon).", "NumPy and SciPy, dipolar sum over the spin density: 5 s on 4 vCPUs (Intel Xeon).", "r²SCAN single point with force-theorem magnetic anisotropy, continued from the converged state (8 atoms, 567 k-points, 4,536-point k-mesh for the non-self-consistent bands, spin-polarised): 5.1 min on 4 vCPUs (Intel Xeon).", "Together these used 22 vCPU-minutes."]}}